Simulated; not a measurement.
{"formula": "NbW14Mo", "space_group": "Cmmm", "property": "plasma frequency and Fermi velocity", "method": {"name": "r²SCAN", "program": "The DFT code and BoltzTraP2 26.3.1", "known_error": "In our tests on 28 metals, its plasma frequencies missed the measured ones by 13% in the median and were mostly too high, most of all in the magnets Fe and FeSn, at 1.7 and 2.6 times the measured."}, "notes": ["BoltzTraP2 interpolated the bands from 389 irreducible k-points. The sums over the Fermi surface are at 300 K, without spin–orbit coupling. The plasma frequency is Drude's, unscreened. All electrons are taken to have one mean free path λ, which isn't calculated. Correlations that make electrons heavier are left out."], "values": {"plasma_frequency_eV": 6.89, "rms_fermi_velocity_1e5_m_per_s": 9.07, "resistivity_times_mean_free_path_1e-16_ohm_m2": 10.0, "lowest_plasma_frequency_eV": 6.83, "highest_plasma_frequency_eV": 6.97, "resistivity_times_mean_free_path_along_best_axis_1e-16_ohm_m2": 9.77, "resistivity_times_mean_free_path_along_worst_axis_1e-16_ohm_m2": 10.3}, "structure": {"cell": {"a": 6.347, "b": 8.978, "c": 8.98}, "sites": [["Nb", "2a", 0, 0, 0], ["W", "2c", 0.5, 0, 0.5], ["W", "2d", 0, 0, 0.5], ["W", "4e", 0.25, 0.25, 0], ["W", "4f", 0.25, 0.25, 0.5], ["W", "8n", 0, 0.25, 0.2507], ["W", "8o", 0.2511, 0, 0.2517], ["Mo", "2b", 0.5, 0, 0]], "relaxed_in": "r²SCAN", "starting_structure": "a calculated one from the Alexandria database"}, "ground_state": {"method": "r²SCAN", "program": "dft", "energy_above_hull_meV_per_atom": 4, "magnetic_order": "none"}, "notes_on_the_results": {"notes": ["The plasma frequency is 6.97 eV along b, 6.88 along a and 6.83 along c, with a root mean square of 6.89. On their own k-mesh, these sums have 0.35 states per eV and atom at the Fermi level.", "The resistivity times λ is 9.77 × 10⁻¹⁶ Ω m² along b, 9.91 along a and 10.3 along c, with a harmonic mean of 10.0."]}, "run_times": {"this_property": ["r²SCAN single point with band energies, 5 runs (16 atoms, 180 k-points): from 14 s (bands at 64 k-points) to 52 s (bands at 320 k-points) on 16 vCPUs (AMD EPYC), summing to 3.0 min.", "BoltzTraP2, band interpolation and Boltzmann transport, 3 runs (16 atoms): from 9 s (15 bands, 64 irreducible k-points) to 25 s (17 bands, 389 irreducible k-points) on 4 vCPUs (AMD EPYC), summing to 56 s.", "Together these used 51 vCPU-minutes."]}}